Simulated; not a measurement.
{"material": "amorphous P₀.₈Ti₀.₂O₂.₄ on Si", "family": "amorphous insulators on silicon, germanium and other cubic channels", "design": {"channel": "Si", "host": "P", "guest": "Ti", "share": 0.2, "nitrogen": 0}, "what": "one periodic stack of amorphous P₀.₈Ti₀.₂O₂.₄ and Si(001), with two interfaces", "formula": "Ti7O100P28Si88", "method": "A stack is periodic, with two abrupt interfaces on Si(001), and has no native oxide, interlayer, hydrogen or fixed charge. The insulator has just enough extra anions to take the electrons of the faces' cut bonds. The insulator was melted and quenched between the faces by the learned potential PET-MAD, with every mass set to 25 u, under restraints that keep the channel whole, its back bonds free of anions, the anions apart and the film unpolarised. Then r²SCAN relaxed it for up to about eight steps at one k-point, with the channel's inner planes held, and lined up the two sides by the potentials at their atoms. The insulator's edges are medians over 6 cells of the glass alone, which PET-MAD quenched and r²SCAN relaxed. They are from PBE0 with 1/ε∞ of exact exchange, in one snapshot of PET-MAD's zero-point and 300 K vibrations. The channel's edges are HSE06's at r²SCAN's lattice, with the valence edge raised as spin–orbit coupling raises r²SCAN's. The code is our DFT code, but for the channel's lattice and spin–orbit shift and the glass's ε∞, which are VASP's.", "check_against_measurements": {"summary": "This method failed its check, against internal photoemission from one group on 12 channels and photoemission from seven groups on silicon. Between channels, a change in the insulator's conduction edge over the channel's valence edge was 0.68 eV off (root mean square), where 0.5 was allowed and predicting no change gives 0.70. A change of insulator was 0.69 eV off for electrons, against 0.64, and 0.87 for holes, against 0.92. Without silica, both were about twice as far off as predicting no change. Against internal photoemission, the conduction edges of insulators other than silica lay 0.5 eV too low on silicon, on average, and 0.5 eV too high on germanium. Barriers for holes were 0.7 eV too high on average, and Al₂O₃'s and HfO₂'s on silicon 0.9 to 2.3 eV too high. Nine of the alloy channels weren't compared, SiGe among them. The channel's gap, which the barrier for electrons subtracts, is unchecked, as are the density, the permittivity and the bonds.", "properties": {}}, "caveats": ["The potential feels no long-range field, and it sets where the ions near the interface end up, and so the interface's dipole. Melting eight pairs again in r²SCAN moved their mean barriers by up to 0.7 eV, and the standard errors leave that out.", "A stack has a gap if r²SCAN gives it over 0.3 eV at its one k-point. The others are averaged in, and the mean is unsound if they are the majority.", "By our own rule, a cell is partly crystallised if its cations' strongest Bragg peak is over half a perfect crystal's. Glassy ones have 0.15 to 0.4 of it, and some lie between.", "The hybrid's gaps of these glasses can miss those of real films by about 2 eV either way. Silica's is 9.9 eV against a measured 8.9 (Afanas'ev and Stesmans, 2000)."], "this_stack": {"electron_barrier_ev": null, "hole_barrier_ev": null, "r2scan_gap_at_one_k_point_ev": 0.162}, "mean_of_all_stacks": {"electron_barrier_ev": null, "hole_barrier_ev": null, "percent_with_a_gap": 0.0}, "partly_crystallised": false, "strongest_bragg_peak_of_the_cations": 0.201, "mean_atom_of_the_channel_faces": {"bonds_to_insulator_anions": 2.188, "bonds_to_insulator_cations": 0.062, "bonds_along_the_face": 0.0, "share_with_under_four_bonds": 0.0}, "largest_force_left_ev_angstrom": 0.279, "quench_ps": 13.8, "structure_from_learned_potential": {"lattice_angstrom": [[10.88, 0.0, 0.0], [0.0, 10.88, 0.0], [0.0, 0.0, 33.327]], "sites_fractional": [["Si", 0.0304, 0.0155, 0.4033], ["Si", 0.2278, 0.2243, 0.4077], ["Si", 0.9592, 0.4654, 0.4088], ["Si", 0.2462, 0.7504, 0.4039], ["Si", 0.5279, 0.0355, 0.4042], ["Si", 0.7481, 0.2454, 0.4104], ["Si", 0.5232, 0.5154, 0.4055], ["Si", 0.7232, 0.7236, 0.4081], ["Si", 0.1203, 0.3745, 0.37], ["Si", 0.3739, 0.1283, 0.366], ["Si", 0.1325, 0.8772, 0.3621], ["Si", 0.3772, 0.6233, 0.3668], ["Si", 0.628, 0.3701, 0.367], ["Si", 0.8753, 0.1228, 0.3686], ["Si", 0.622, 0.8729, 0.3685], ["Si", 0.873, 0.6232, 0.3682], ["Si", 0.9993, 0.2491, 0.3272], ["Si", 0.2554, 0.0033, 0.3242], ["Si", 0.998, 0.7486, 0.3268], ["Si", 0.2481, 0.4969, 0.3279], ["Si", 0.4992, 0.253, 0.326], ["Si", 0.7512, 0.9965, 0.3275], ["Si", 0.4988, 0.7509, 0.3263], ["Si", 0.7496, 0.4998, 0.3264], ["Si", 0.125, 0.125, 0.2856], ["Si", 0.375, 0.375, 0.2856], ["Si", 0.125, 0.625, 0.2856], ["Si", 0.375, 0.875, 0.2856], ["Si", 0.625, 0.125, 0.2856], ["Si", 0.875, 0.375, 0.2856], ["Si", 0.625, 0.625, 0.2856], ["Si", 0.875, 0.875, 0.2856], ["Si", 0.0, 0.0, 0.2448], ["Si", 0.25, 0.25, 0.2448], ["Si", 0.0, 0.5, 0.2448], ["Si", 0.25, 0.75, 0.2448], ["Si", 0.5, 0.0, 0.2448], ["Si", 0.75, 0.25, 0.2448], ["Si", 0.5, 0.5, 0.2448], ["Si", 0.75, 0.75, 0.2448], ["Si", 0.125, 0.375, 0.204], ["Si", 0.375, 0.125, 0.204], ["Si", 0.125, 0.875, 0.204], ["Si", 0.375, 0.625, 0.204], ["Si", 0.625, 0.375, 0.204], ["Si", 0.875, 0.125, 0.204], ["Si", 0.625, 0.875, 0.204], ["Si", 0.875, 0.625, 0.204], ["Si", 0.0, 0.25, 0.1632], ["Si", 0.25, 0.0, 0.1632], ["Si", 0.0, 0.75, 0.1632], ["Si", 0.25, 0.5, 0.1632], ["Si", 0.5, 0.25, 0.1632], ["Si", 0.75, 0.0, 0.1632], ["Si", 0.5, 0.75, 0.1632], ["Si", 0.75, 0.5, 0.1632], ["Si", 0.125, 0.125, 0.1224], ["Si", 0.375, 0.375, 0.1224], ["Si", 0.125, 0.625, 0.1224], ["Si", 0.375, 0.875, 0.1224], ["Si", 0.625, 0.125, 0.1224], ["Si", 0.875, 0.375, 0.1224], ["Si", 0.625, 0.625, 0.1224], ["Si", 0.875, 0.875, 0.1224], ["Si", 0.9973, 0.9994, 0.0788], ["Si", 0.247, 0.2513, 0.0791], ["Si", 0.0072, 0.4945, 0.0826], ["Si", 0.2499, 0.7445, 0.0812], ["Si", 0.4971, 0.0078, 0.0803], ["Si", 0.758, 0.2482, 0.0785], ["Si", 0.5071, 0.5023, 0.081], ["Si", 0.7445, 0.7529, 0.0849], ["Si", 0.1193, 0.3704, 0.0367], ["Si", 0.3613, 0.1181, 0.0362], ["Si", 0.1084, 0.8516, 0.0405], ["Si", 0.3797, 0.6193, 0.0405], ["Si", 0.6889, 0.436, 0.048], ["Si", 0.8709, 0.1168, 0.0325], ["Si", 0.621, 0.8748, 0.0434], ["Si", 0.8506, 0.6017, 0.0508], ["Si", 0.9735, 0.2579, 0.9884], ["Si", 0.2508, 0.959, 0.0019], ["Si", 0.9582, 0.7303, 0.004], ["Si", 0.2826, 0.4749, 0.9997], ["Si", 0.4033, 0.228, 0.975], ["Si", 0.7628, 0.9462, 0.9959], ["Si", 0.476, 0.7741, 0.0038], ["Si", 0.7624, 0.4522, 0.9843], ["O", 0.9936, 0.5078, 0.4537], ["O", 0.714, 0.7259, 0.8324], ["P", 0.6403, 0.6217, 0.7236], ["Ti", 0.9884, 0.8285, 0.66], ["O", 0.6409, 0.7943, 0.8953], ["O", 0.7536, 0.8435, 0.5612], ["O", 0.7457, 0.2418, 0.4622], ["O", 0.8167, 0.5027, 0.5366], ["Ti", 0.1052, 0.6104, 0.4785], ["O", 0.3114, 0.512, 0.8876], ["O", 0.2818, 0.92, 0.6311], ["O", 0.6991, 0.2163, 0.8969], ["O", 0.2561, 0.5606, 0.9584], ["O", 0.9071, 0.9385, 0.8326], ["O", 0.73, 0.3837, 0.6065], ["O", 0.8247, 0.8005, 0.6303], ["O", 0.7852, 0.0718, 0.5961], ["O", 0.6525, 0.0932, 0.5149], ["O", 0.3736, 0.8681, 0.696], ["O", 0.157, 0.0657, 0.5856], ["P", 0.7563, 0.7599, 0.7891], ["O", 0.5273, 0.1897, 0.9475], ["P", 0.8557, 0.382, 0.6237], ["O", 0.9141, 0.6744, 0.5753], ["P", 0.795, 0.291, 0.9235], ["O", 0.6129, 0.1255, 0.7888], ["O", 0.5052, 0.8343, 0.832], ["O", 0.0478, 0.5398, 0.5333], ["O", 0.5332, 0.6168, 0.8599], ["O", 0.4985, 0.4044, 0.5794], ["O", 0.0747, 0.7736, 0.8407], ["O", 0.6906, 0.9428, 0.9512], ["O", 0.9469, 0.0259, 0.6493], ["Ti", 0.4578, 0.457, 0.8581], ["O", 0.5001, 0.9571, 0.7476], ["O", 0.8555, 0.3941, 0.9007], ["O", 0.9464, 0.6616, 0.8894], ["O", 0.6939, 0.6369, 0.5907], ["O", 0.4984, 0.1608, 0.8697], ["O", 0.778, 0.5705, 0.9551], ["O", 0.5583, 0.5193, 0.7217], ["O", 0.4717, 0.004, 0.4495], ["O", 0.5179, 0.3682, 0.9026], ["O", 0.8488, 0.1747, 0.527], ["P", 0.5232, 0.1011, 0.7561], ["P", 0.3426, 0.3992, 0.4694], ["O", 0.1278, 0.1185, 0.421], ["O", 0.0688, 0.8581, 0.6106], ["P", 0.0522, 0.7584, 0.8888], ["O", 0.7033, 0.3434, 0.9554], ["O", 0.5664, 0.7515, 0.7152], ["P", 0.0221, 0.9792, 0.7395], ["O", 0.9517, 0.4484, 0.5957], ["O", 0.2172, 0.7235, 0.5034], ["P", 0.2088, 0.5512, 0.9146], ["Ti", 0.4756, 0.2417, 0.8183], ["O", 0.131, 0.1253, 0.8947], ["P", 0.5543, 0.2321, 0.904], ["O", 0.9001, 0.738, 0.793], ["O", 0.9539, 0.8829, 0.7115], ["P", 0.904, 0.8438, 0.4687], ["O", 0.571, 0.1483, 0.7134], ["P", 0.5821, 0.7479, 0.8538], ["O", 0.1765, 0.6871, 0.9003], ["O", 0.901, 0.2461, 0.6302], ["O", 0.2405, 0.8551, 0.5628], ["O", 0.3742, 0.8892, 0.5052], ["P", 0.6003, 0.095, 0.6705], ["P", 0.4364, 0.871, 0.4634], ["O", 0.3032, 0.2002, 0.9394], ["P", 0.9168, 0.1407, 0.8022], ["O", 0.3884, 0.3738, 0.9852], ["O", 0.5396, 0.7854, 0.4623], ["P", 0.7871, 0.7414, 0.5909], ["O", 0.977, 0.7407, 0.4862], ["O", 0.393, 0.3665, 0.5115], ["Ti", 0.7799, 0.0132, 0.5415], ["P", 0.9336, 0.5418, 0.5572], ["O", 0.7056, 0.6417, 0.7652], ["P", 0.8491, 0.1069, 0.6346], ["O", 0.2393, 0.4888, 0.4706], ["O", 0.0445, 0.1774, 0.8086], ["O", 0.0992, 0.2081, 0.9671], ["O", 0.8607, 0.9384, 0.4991], ["O", 0.0355, 0.8711, 0.9109], ["O", 0.0929, 0.4742, 0.9141], ["P", 0.9835, 0.8459, 0.8126], ["O", 0.0656, 0.8894, 0.7772], ["O", 0.6346, 0.6066, 0.4195], ["Ti", 0.9302, 0.5458, 0.9298], ["O", 0.8821, 0.2024, 0.9441], ["O", 0.9725, 0.9176, 0.4361], ["P", 0.2308, 0.8579, 0.5157], ["O", 0.9114, 0.4021, 0.9824], ["O", 0.1577, 0.7974, 0.6791], ["O", 0.5271, 0.1355, 0.637], ["O", 0.7436, 0.1191, 0.6682], ["O", 0.9176, 0.5256, 0.7333], ["O", 0.36, 0.8613, 0.9921], ["O", 0.1475, 0.9481, 0.4981], ["P", 0.1792, 0.939, 0.5969], ["O", 0.5718, 0.3724, 0.825], ["O", 0.4534, 0.4479, 0.4445], ["O", 0.1274, 0.0398, 0.7216], ["O", 0.6648, 0.3259, 0.5261], ["O", 0.5911, 0.9466, 0.6788], ["O", 0.7199, 0.8729, 0.7693], ["O", 0.5305, 0.5472, 0.528], ["P", 0.2852, 0.8031, 0.6604], ["O", 0.7887, 0.7894, 0.4476], ["P", 0.5807, 0.869, 0.9315], ["O", 0.1442, 0.6729, 0.4278], ["O", 0.6335, 0.1353, 0.41], ["O", 0.3057, 0.5334, 0.5577], ["P", 0.4197, 0.4725, 0.5477], ["O", 0.9144, 0.0563, 0.7577], ["Ti", 0.6513, 0.4741, 0.5601], ["O", 0.3494, 0.6956, 0.6454], ["O", 0.3008, 0.2774, 0.4491], ["O", 0.1982, 0.0074, 0.9584], ["O", 0.8584, 0.3582, 0.4111], ["P", 0.7277, 0.2174, 0.5069], ["O", 0.7467, 0.6285, 0.6913], ["O", 0.8675, 0.8413, 0.9893], ["P", 0.5067, 0.8767, 0.7093], ["O", 0.864, 0.4423, 0.6654], ["O", 0.5505, 0.757, 0.9605], ["O", 0.9628, 0.6506, 0.668], ["P", 0.8847, 0.5658, 0.6934], ["O", 0.4058, 0.1672, 0.7668], ["O", 0.4777, 0.9461, 0.9199], ["O", 0.3557, 0.3451, 0.8331], ["O", 0.3291, 0.8395, 0.4334], ["P", 0.1759, 0.1315, 0.9354], ["O", 0.0074, 0.6457, 0.967]]}, "structure_after_r2scan": {"lattice_angstrom": [[10.88, 0.0, 0.0], [0.0, 10.88, 0.0], [0.0, 0.0, 33.327]], "sites_fractional": [["Si", 0.0293, 0.0163, 0.4027], ["Si", 0.2263, 0.2229, 0.4085], ["Si", 0.9596, 0.4624, 0.4088], ["Si", 0.2397, 0.7586, 0.4021], ["Si", 0.5325, 0.0298, 0.4049], ["Si", 0.7465, 0.2457, 0.4107], ["Si", 0.5213, 0.5202, 0.4057], ["Si", 0.7233, 0.7218, 0.4055], ["Si", 0.1205, 0.3726, 0.3703], ["Si", 0.3755, 0.1257, 0.3682], ["Si", 0.1261, 0.8795, 0.36], ["Si", 0.3746, 0.6276, 0.368], ["Si", 0.625, 0.3726, 0.368], ["Si", 0.8742, 0.1242, 0.3693], ["Si", 0.6228, 0.8718, 0.367], ["Si", 0.8745, 0.6201, 0.3683], ["Si", 0.9991, 0.2481, 0.3272], ["Si", 0.2563, 0.0047, 0.3243], ["Si", 0.9952, 0.7465, 0.3258], ["Si", 0.2484, 0.4975, 0.3283], ["Si", 0.4985, 0.2522, 0.3267], ["Si", 0.7524, 0.9976, 0.3272], ["Si", 0.4977, 0.7502, 0.3259], ["Si", 0.7485, 0.4986, 0.3264], ["Si", 0.125, 0.125, 0.2856], ["Si", 0.375, 0.375, 0.2856], ["Si", 0.125, 0.625, 0.2856], ["Si", 0.375, 0.875, 0.2856], ["Si", 0.625, 0.125, 0.2856], ["Si", 0.875, 0.375, 0.2856], ["Si", 0.625, 0.625, 0.2856], ["Si", 0.875, 0.875, 0.2856], ["Si", 0.0, 0.0, 0.2448], ["Si", 0.25, 0.25, 0.2448], ["Si", 0.0, 0.5, 0.2448], ["Si", 0.25, 0.75, 0.2448], ["Si", 0.5, 0.0, 0.2448], ["Si", 0.75, 0.25, 0.2448], ["Si", 0.5, 0.5, 0.2448], ["Si", 0.75, 0.75, 0.2448], ["Si", 0.125, 0.375, 0.204], ["Si", 0.375, 0.125, 0.204], ["Si", 0.125, 0.875, 0.204], ["Si", 0.375, 0.625, 0.204], ["Si", 0.625, 0.375, 0.204], ["Si", 0.875, 0.125, 0.204], ["Si", 0.625, 0.875, 0.204], ["Si", 0.875, 0.625, 0.204], ["Si", 0.0, 0.25, 0.1632], ["Si", 0.25, 0.0, 0.1632], ["Si", 0.0, 0.75, 0.1632], ["Si", 0.25, 0.5, 0.1632], ["Si", 0.5, 0.25, 0.1632], ["Si", 0.75, 0.0, 0.1632], ["Si", 0.5, 0.75, 0.1632], ["Si", 0.75, 0.5, 0.1632], ["Si", 0.125, 0.125, 0.1224], ["Si", 0.375, 0.375, 0.1224], ["Si", 0.125, 0.625, 0.1224], ["Si", 0.375, 0.875, 0.1224], ["Si", 0.625, 0.125, 0.1224], ["Si", 0.875, 0.375, 0.1224], ["Si", 0.625, 0.625, 0.1224], ["Si", 0.875, 0.875, 0.1224], ["Si", 0.9957, 0.9963, 0.079], ["Si", 0.2497, 0.2497, 0.0806], ["Si", 0.0041, 0.4972, 0.0827], ["Si", 0.2466, 0.7467, 0.0815], ["Si", 0.4974, 0.0069, 0.0807], ["Si", 0.7558, 0.2479, 0.0795], ["Si", 0.5053, 0.5026, 0.0812], ["Si", 0.7432, 0.7536, 0.0847], ["Si", 0.1285, 0.3755, 0.0392], ["Si", 0.3575, 0.1144, 0.0376], ["Si", 0.0994, 0.8443, 0.04], ["Si", 0.3772, 0.622, 0.0413], ["Si", 0.684, 0.4326, 0.0479], ["Si", 0.8666, 0.1137, 0.0338], ["Si", 0.6192, 0.8753, 0.043], ["Si", 0.8424, 0.5973, 0.0506], ["Si", 0.988, 0.2629, 0.0005], ["Si", 0.2422, 0.9583, 0.0041], ["Si", 0.9445, 0.7215, 0.0027], ["Si", 0.2854, 0.4761, 0.0007], ["Si", 0.3868, 0.2302, 0.9776], ["Si", 0.7565, 0.9455, 0.9941], ["Si", 0.47, 0.7774, 0.0045], ["Si", 0.7483, 0.4134, 0.9837], ["O", 0.9968, 0.5079, 0.4535], ["O", 0.7, 0.7362, 0.8308], ["P", 0.6364, 0.6276, 0.722], ["Ti", 0.9908, 0.8175, 0.6589], ["O", 0.6248, 0.7902, 0.8944], ["O", 0.7608, 0.8417, 0.5616], ["O", 0.7443, 0.2412, 0.4633], ["O", 0.8202, 0.4997, 0.5375], ["Ti", 0.1028, 0.6149, 0.4775], ["O", 0.294, 0.5175, 0.8865], ["O", 0.2806, 0.9197, 0.6331], ["O", 0.6593, 0.2201, 0.8914], ["O", 0.2486, 0.552, 0.9587], ["O", 0.9149, 0.9482, 0.8295], ["O", 0.7303, 0.38, 0.6068], ["O", 0.8286, 0.7959, 0.6308], ["O", 0.793, 0.0664, 0.5969], ["O", 0.6538, 0.0932, 0.5172], ["O", 0.3703, 0.8584, 0.6967], ["O", 0.1536, 0.0741, 0.5924], ["P", 0.7478, 0.7681, 0.7879], ["O", 0.4935, 0.1878, 0.9442], ["P", 0.8563, 0.3778, 0.6235], ["O", 0.9188, 0.6706, 0.5764], ["P", 0.7766, 0.2476, 0.9204], ["O", 0.6007, 0.1318, 0.7887], ["O", 0.4881, 0.8392, 0.8315], ["O", 0.052, 0.537, 0.5338], ["O", 0.5204, 0.619, 0.8564], ["O", 0.4977, 0.4124, 0.5791], ["O", 0.0565, 0.7624, 0.8436], ["O", 0.6784, 0.937, 0.9505], ["O", 0.9462, 0.0236, 0.6534], ["Ti", 0.4387, 0.4638, 0.8562], ["O", 0.4969, 0.9618, 0.7454], ["O", 0.8445, 0.3605, 0.9039], ["O", 0.9271, 0.636, 0.8893], ["O", 0.6973, 0.6352, 0.5911], ["O", 0.4532, 0.1703, 0.8675], ["O", 0.7574, 0.5321, 0.9542], ["O", 0.5462, 0.5306, 0.7218], ["O", 0.4886, 0.9847, 0.4506], ["O", 0.487, 0.3738, 0.9022], ["O", 0.8504, 0.1742, 0.5275], ["P", 0.5176, 0.1069, 0.7547], ["P", 0.3412, 0.4047, 0.4689], ["O", 0.127, 0.1163, 0.4226], ["O", 0.0688, 0.8607, 0.6109], ["P", 0.0241, 0.7411, 0.891], ["O", 0.6998, 0.2939, 0.9585], ["O", 0.5755, 0.7623, 0.7121], ["P", 0.0475, 0.9541, 0.7386], ["O", 0.9538, 0.4454, 0.5966], ["O", 0.2042, 0.7374, 0.5052], ["P", 0.1929, 0.544, 0.9158], ["Ti", 0.4437, 0.2489, 0.8157], ["O", 0.1387, 0.1179, 0.8951], ["P", 0.52, 0.2362, 0.9013], ["O", 0.8893, 0.7409, 0.7936], ["O", 0.9675, 0.8658, 0.7118], ["P", 0.8978, 0.843, 0.4667], ["O", 0.5698, 0.1536, 0.7125], ["P", 0.5671, 0.7522, 0.8521], ["O", 0.1514, 0.6796, 0.9045], ["O", 0.9036, 0.2426, 0.6313], ["O", 0.2434, 0.8703, 0.564], ["O", 0.3436, 0.9189, 0.5013], ["P", 0.598, 0.104, 0.6689], ["P", 0.4119, 0.8695, 0.4626], ["O", 0.2649, 0.2229, 0.9494], ["P", 0.9674, 0.147, 0.795], ["O", 0.3952, 0.3766, 0.9888], ["O", 0.479, 0.7543, 0.4668], ["P", 0.7918, 0.7381, 0.5907], ["O", 0.9646, 0.738, 0.4855], ["O", 0.3921, 0.3739, 0.5116], ["Ti", 0.7841, 0.0116, 0.5409], ["P", 0.9378, 0.5386, 0.5574], ["O", 0.6998, 0.6502, 0.7636], ["P", 0.8517, 0.1033, 0.6357], ["O", 0.2426, 0.499, 0.4707], ["O", 0.0989, 0.1563, 0.8035], ["O", 0.048, 0.1997, 0.9608], ["O", 0.8497, 0.9385, 0.4965], ["O", 0.9969, 0.8525, 0.9129], ["O", 0.0831, 0.4592, 0.9164], ["P", 0.9803, 0.8423, 0.8133], ["O", 0.0736, 0.8681, 0.7786], ["O", 0.6314, 0.612, 0.4211], ["Ti", 0.911, 0.5159, 0.9298], ["O", 0.8419, 0.1333, 0.928], ["O", 0.9735, 0.9157, 0.4358], ["P", 0.2117, 0.8714, 0.5172], ["O", 0.9009, 0.3812, 0.9849], ["O", 0.1625, 0.7745, 0.6756], ["O", 0.5298, 0.1528, 0.6356], ["O", 0.7423, 0.1185, 0.6683], ["O", 0.9115, 0.5233, 0.7338], ["O", 0.3547, 0.8658, 0.9927], ["O", 0.1114, 0.9553, 0.5073], ["P", 0.1793, 0.945, 0.599], ["O", 0.5503, 0.3689, 0.8258], ["O", 0.4546, 0.4475, 0.4445], ["O", 0.1628, 0.9961, 0.7216], ["O", 0.6661, 0.3245, 0.5275], ["O", 0.5775, 0.9557, 0.6751], ["O", 0.7174, 0.8828, 0.7682], ["O", 0.5369, 0.5496, 0.527], ["P", 0.2899, 0.7956, 0.6585], ["O", 0.7801, 0.7944, 0.4455], ["P", 0.5678, 0.8655, 0.9311], ["O", 0.1433, 0.6815, 0.4288], ["O", 0.6341, 0.1326, 0.4125], ["O", 0.3119, 0.5485, 0.5566], ["P", 0.4217, 0.4805, 0.5464], ["O", 0.9529, 0.052, 0.7538], ["Ti", 0.6529, 0.4748, 0.5593], ["O", 0.3657, 0.6983, 0.6421], ["O", 0.2948, 0.2818, 0.4505], ["O", 0.1824, 0.0142, 0.9626], ["O", 0.8566, 0.358, 0.4137], ["P", 0.7285, 0.2169, 0.5076], ["O", 0.7437, 0.6222, 0.6903], ["O", 0.8585, 0.8372, 0.9887], ["P", 0.5037, 0.8813, 0.7071], ["O", 0.8632, 0.4355, 0.666], ["O", 0.5376, 0.7541, 0.9602], ["O", 0.9617, 0.6417, 0.6679], ["P", 0.8814, 0.5589, 0.6932], ["O", 0.3963, 0.1703, 0.7629], ["O", 0.4653, 0.9436, 0.9196], ["O", 0.3313, 0.3616, 0.8285], ["O", 0.308, 0.8666, 0.4296], ["P", 0.1548, 0.1339, 0.9377], ["O", 0.9824, 0.6281, 0.9666]]}, "definitions": "The barrier for holes is the channel's valence edge less the insulator's, and that for electrons is the insulator's conduction edge less the channel's. By our own rule, the glass's valence edge passes over one filled level for every 20 anions, which in oxides usually puts it 0.2 to 0.7 eV under the highest, and with nitrogen can put it further. Its conduction edge passes over up to as many empty levels that are spread over fewer than ten atoms.", "notes_on_the_results": {"why_null": "Most of this design's stacks have no gap, so charge can cross their interfaces and pin the line-up. The mean barriers are left null, as are those of each stack with no gap."}, "run_times": ["r²SCAN and HSE06 on the channel's crystal in our DFT code (8 atoms): 26 s on 16 vCPUs (Intel Xeon).", "melt, quench and vibrations of the glass with PET-MAD, 6 runs (102 atoms): 965 to 1,821 s each on 4 vCPUs (AMD EPYC, Intel Xeon).", "r²SCAN relaxation of the glass in our DFT code, 6 runs (102 atoms): 288 to 1,166 s each on 16 vCPUs (AMD EPYC, Intel Xeon).", "levels of the glass in our DFT code, once with HSE06 and twice with dielectric-dependent PBE0, 6 runs (102 atoms): 188 to 646 s each on 16 vCPUs (AMD EPYC, Intel Xeon).", "melt and quench of the insulator on the channel with PET-MAD, 10 runs (223 atoms): 988 to 1,651 s each on 16 vCPUs (AMD EPYC).", "r²SCAN relaxation of the stack in our DFT code, 10 runs (223 atoms): 173 to 379 s each on 16 vCPUs (AMD EPYC, Intel Xeon)."]}